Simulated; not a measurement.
{"formula": "RbTlSb", "space_group": "C2/m", "property": "relaxed structure and formation energy", "method": {"name": "r²SCAN+rVV10", "program": "dft"}, "notes": ["The values with spin–orbit coupling rest on a further run, with no atom moved. All the others leave it out.", "The hull is built from a list of measured and predicted phases of these elements, in the same method. Most of those were relaxed by a learned potential and then loosely by DFT, which in a few left the potential's cell as it was.", "Without spin–orbit coupling, which lowers free atoms of Tl, Pb, Bi and Po, the cohesive energy is too high.", "The states at the Fermi level are averaged over about 0.1 eV.", "The formation energy is relative to bcc Rb, hcp Tl and rhombohedral Sb.", "Our list of phases has no other structure of this formula, so none was compared."], "values": {"formation_energy_eV_per_atom": -0.377, "energy_above_hull_meV_per_atom": 20, "cohesive_energy_eV_per_atom": 2.37, "band_gap_eV": 0.0, "states_at_fermi_level_per_eV_per_atom": 0.16, "unenhanced_sommerfeld_coefficient_mJ_per_K2_per_mol_of_atoms": 0.39, "density_g_per_cm3": 6.26, "volume_Å3_per_atom": 36.42, "magnetic_order": "none", "formation_energy_with_spin_orbit_eV_per_atom": -0.376, "band_gap_with_spin_orbit_eV": 0.0, "states_at_fermi_level_with_spin_orbit_per_eV_per_atom": 0.18, "dimensions_of_bonding": 3, "is_polar": false, "nearest_neighbours_Å": {"Sb–Sb": 2.94, "Tl–Sb": 3.15, "Rb–Sb": 3.63}, "neighbours": {"Rb": "6 Sb at 3.63 to 4.41 Å, 6 Tl at 3.66 to 4.15 Å and 3 Rb (1 at 4.21 and 2 at 4.50 Å)", "Tl": "3 Sb (2 at 3.15 and 1 at 3.21 Å), 6 Rb at 3.66 to 4.15 Å and 3 Tl (2 at 3.97 and 1 at 3.99 Å)", "Sb": "1 Sb at 2.94 Å, 3 Tl (2 at 3.15 and 1 at 3.21 Å) and 5 Rb (2 at 3.63, 1 at 3.76 and 2 at 3.95 Å) [1 more Rb at 4.41 Å]"}, "lowest_mixture_of_other_formulas": [{"formula": "RbTl2Sb", "space_group": "P2_1/m", "share_of_atoms": 0.667, "formation_energy_eV_per_atom": -0.311, "structure_is_by_analogy": true}, {"formula": "RbSb", "space_group": "P2_1/c", "share_of_atoms": 0.333, "formation_energy_eV_per_atom": -0.569, "structure_is_from": "the Materials Project"}], "energy_above_that_mixture_meV_per_atom": 20}, "structure": {"cell": {"a": 12.744, "b": 5.14, "c": 8.587, "beta": 129.01}, "sites": [["Rb", "4i", 0.0635, 0, 0.3252], ["Tl", "4i", 0.3231, 0, 0.2233], ["Sb", "4i", 0.3521, 0, 0.8784]], "relaxed_in": "r²SCAN+rVV10", "before_relaxation": {"source": "a calculated one from the Alexandria database", "space_group": "C2/m", "cell": {"a": 13.154, "b": 5.258, "c": 8.93, "beta": 130.51}, "sites": [["Rb", "4i", 0.0659, 0, 0.3197], ["Tl", "4i", 0.3206, 0, 0.2172], ["Sb", "4i", 0.3521, 0, 0.8806]]}}, "notes_on_the_results": {"notes": ["DFT reaches this structure both by itself and after a learned potential has taken the relaxation's first steps. No distortion of lower symmetry was looked for, except any that an order of spins or orbitals brings, so the crystal may be unstable against one.", "No moments survive from a start with parallel spins.", "It has no gap, as the valence and conduction bands overlap, by at least 0.44 eV.", "With spin–orbit coupling it has no gap, as the valence and conduction bands overlap by at least 0.31 eV. Without it there is none, as they overlap by at least 0.44 eV. The two overlaps come from different k-points, so a change in them needn't all be the coupling's."], "on_the_method": {"known_error": "On compounds with a large volume per atom in our tests, it missed measured formation enthalpies by 0.06 eV per atom and volumes by 1.7% on average. Its competing phases and elements may have used any of our builds. Put on one zero, their energies agreed within 0.13 meV per atom in nine of ten, but about one magnetic run in fifty ended in another state."}}, "run_times": {"relaxation_and_ground_state": ["The learned potential PET-MAD, first guess at the structure, which DFT may not use (6 atoms): 18 s on 4 vCPUs (Intel Xeon).", "r²SCAN+rVV10 single point, 3 runs (6 atoms): from 9 s to 16 s (both of those: 45 k-points, spin-polarised) on 4 vCPUs, summing to 40 s.", "r²SCAN+rVV10 single point (6 atoms, 160 k-points, spin-polarised, light settings): 7 s on 16 vCPUs (Intel Xeon).", "r²SCAN+rVV10 relaxation, 2 runs (6 atoms): 10 s (180 k-points, 9 steps) and 26 s (400 k-points, 7 steps) on 16 vCPUs (Intel Xeon).", "r²SCAN+rVV10 relaxation (6 atoms, 60 k-points, 7 steps): 28 s on 4 vCPUs (Intel Xeon).", "r²SCAN+rVV10 single point with band energies, 2 runs (6 atoms, 240 k-points): 7 s (bands at 30 k-points) and 20 s (bands at 324 k-points) on 16 vCPUs (Intel Xeon).", "r²SCAN+rVV10 single point with band energies (6 atoms, 240 k-points, bands at 15 k-points): 18 s on 4 vCPUs (Intel Xeon).", "r²SCAN+rVV10 single point with density of states (6 atoms, 108 k-points, 864-point k-mesh for the density of states): 9 s on 16 vCPUs (Intel Xeon).", "r²SCAN+rVV10+SOC single point with density of states (6 atoms, 108 k-points, 864-point k-mesh for the density of states): 29 s on 16 vCPUs (Intel Xeon).", "r²SCAN+rVV10+SOC single point with band energies (6 atoms, 108 k-points, bands at 13 k-points): 13 s on 16 vCPUs (Intel Xeon).", "Together these used 39 vCPU-minutes."]}}